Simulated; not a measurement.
{"formula": "AgZn7Al4", "space_group": "P-3m1", "property": "Bader charges", "method": {"name": "r²SCAN, with Bader's analysis of the density", "program": "our DFT code", "known_error": "In our tests on over 100 crystals, our DFT code's and VASP's mean charges of an element differed by 0.01 e in the median, and by about 0.3 e at most, in perchlorates, where our DFT code's match a calculation with all the electrons."}, "notes": ["Sites are numbered by element in the order of the structure's list, and are given only where an element's atoms differ by 0.05 e or more.", "A Bader charge is not an oxidation state: in a salt it's usually smaller, and in an alloy it also counts how the atoms share the space.", "Our own script averages the atoms' charges, and gives any maximum of the density on a bond between two like atoms of a non-metal or metalloid to those atoms.", "Electrons between the atoms, as in an electride, count as an atom's unless the density has a maximum there."], "values": {"mean_charges_e": {"Ag": -0.18, "Zn": -0.3, "Al": 0.57}, "charges_of_unlike_sites_e": {"Zn1": -0.57, "Zn2": -0.3, "Zn3": -0.19, "Zn4": -0.28}, "mean_basin_volumes_Å3": {"Ag": 17.0, "Zn": 16.0, "Al": 13.3}}, "structure": {"cell": {"a": 2.857, "c": 25.806}, "sites": [["Ag", "1a", 0, 0, 0], ["Zn", "1b", 0, 0, 0.5], ["Zn", "2c", 0, 0, 0.252], ["Zn", "2d", "1/3", "2/3", 0.0851], ["Zn", "2d", "1/3", "2/3", 0.3325], ["Al", "2d", "1/3", "2/3", 0.5838], ["Al", "2d", "1/3", "2/3", 0.8316]], "relaxed_in": "r²SCAN", "starting_structure": "a calculated one from the Alexandria database"}, "ground_state": {"method": "r²SCAN", "program": "our DFT code", "energy_above_hull_meV_per_atom": 33, "magnetic_order": "none"}, "run_times": {"this_property": ["Our DFT code, r²SCAN single point with Bader charges (12 atoms, 648 k-points): 34 s on 4 vCPUs (AMD EPYC)."]}}